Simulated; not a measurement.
{"material": "ErAs on diamond(111)", "family": "contacts to diamond", "design": {"semiconductor": "diamond", "face": "(111)", "contact": "ErAs", "termination": null}, "name": "ErAs on diamond(111)", "semiconductor": "diamond", "semiconductor_face": "(111)", "contact": "ErAs", "contact_structure": "rock salt", "contact_space_group": "Fm-3m", "spin": "none, so any magnetic order is left out", "terminating_element": null, "segregated_element": null, "method": "Periodic cells of alternating semiconductor and contact, each with two interfaces and its own orientation of the contact, which takes the strain. The learned potential PET-MAD chose each cell's endings and arrangement. Our DFT code then relaxed all but the semiconductor's middle in r²SCAN (PAW, 480 eV). A barrier joins r²SCAN's Fermi level to the bulk's HSE06 band edges through the electrostatic potential in that middle, with spin–orbit coupling in the valence edge. It and the interface energy are means of the cell's two interfaces. The interface energy is against the bulk semiconductor and the strained contact, whose strain energy is the learned potential's, at the chemical potentials given, which are in the middle of any range that is left free, and against the pure element for any added atoms. That with no reservoir has each cell at the potentials that favour it least, of those that the two crystals allow. A relaxation has settled once its forces are under 0.12 eV/Å and the next step promises under 0.03 eV, or once they are under 0.35 eV/Å and two steps have gained under 0.03 eV.", "check_against_measurements": {"summary": "This method failed its comparison with measurements on such contacts. Against published hole barriers of 38 contacts on bare or terminated diamond, it was 0.62 eV off (root mean square), and 0.31 eV too high on average. The difference between two contacts or terminations was 0.66 eV off, which ties with the 0.67 eV of predicting none. Compounds and interface energies are unchecked. That comparison came before terminated faces were made to keep their order, and a rerun of most of those cases was no better. The calculated gap is 5.30 eV, against a measured 5.47 (as quoted by Baumann and Nemanich, Journal of Applied Physics 83, 2072, 1998). So these values are this method's, and aren't known to be a real contact's.", "properties": {}}, "known_limit": "Where our DFT code holds a lanthanide's 4f shell in the core, it uses pslibrary's PAW files with an added f projector. That projector was set by agreement with VASP, so a repeat in VASP isn't wholly independent.", "notes": ["arsenic's chemical potential is against its layers as r²SCAN relaxed them, which lie much further apart than in grey arsenic", "the 4f electrons of Er are held in the core, as for a trivalent atom", "every interface is clean and at 0 K; the search lets the outer 3 to 4 Å of each crystal mix, which for a reactive metal can take up most or all of the contact, as that may be only 11 Å thick", "the search is short and can miss the lowest arrangement, and the barriers have no image lowering or band bending", "the k-mesh is shifted to leave out the zone's centre, so states at a band's very edge aren't sampled; a negative barrier means that the Fermi level lies in the band, and its size is rough", "VASP supplied the band edges' small steps from the k-mesh to the true extrema, and the spin–orbit shift", "the learned potential was given Y in place of Er"], "electron_barrier_eV": 3.86, "hole_barrier_eV": 1.44, "hse06_band_gap_eV": 5.3, "interface_energy_J_per_m2": 3.29, "interface_energy_with_no_reservoir_J_per_m2": 4.41, "values_are": "means over the cells", "cells_without_a_result": 0, "barrier_standard_error_eV": 0.1, "barrier_standard_error_is": "from the 0.14 eV by which such a contact's cells usually scatter", "chemical_potentials_against_the_elements_eV": {"C": 0.0, "Er": -1.8, "As": -1.8}, "cells": [{"contact_face": "(111)", "contact_strains_percent": [-5.3, -5.3], "area_angstrom2": 38.4, "formula": "C126As12Er15", "electron_barrier_eV": 3.86, "hole_barrier_eV": 1.43, "interface_energy_J_per_m2": 3.29, "k_mesh": [6, 6, 1], "largest_force_eV_per_angstrom": 0.295, "relaxation_settled": true, "thickest_mixed_layer_angstrom": 0.0, "contact_atoms": 27, "contact_atoms_over_3.6_angstrom_from_the_semiconductors": 21, "structure_from_the_learned_potential": {"lattice_angstrom": [[-1.259, 6.541, 0.0], [-5.035, -4.361, 0.0], [1.252, 0.723, 35.238]], "species": ["As", "As", "As", "Er", "Er", "Er", "C", "C", "C", "C", "C", "C", "C", "C", "C", "C", "C", "C", "C", "C", "C", "C", "C", "C", "C", "C", "C", "C", "C", "C", "C", "C", "C", "C", "C", "C", "C", "C", "C", "C", "C", "C", "C", "C", "C", "C", "C", "C", "C", "C", "C", "C", "C", "C", "C", "C", "C", "C", "C", "C", "C", "C", "C", "C", "C", "C", "C", "C", "C", "C", "C", "C", "C", "C", "C", "C", "C", "C", "C", "C", "C", "C", "C", "C", "C", "C", "C", "C", "C", "C", "C", "C", "C", "C", "C", "C", "C", "C", "C", "C", "C", "C", "C", "C", "C", "C", "C", "C", "C", "C", "C", "C", "C", "C", "C", "C", "C", "C", "C", "C", "C", "C", "C", "C", "C", "C", "C", "C", "C", "C", "C", "C", "Er", "Er", "Er", "As", "As", "As", "Er", "Er", "Er", "As", "As", "As", "Er", "Er", "Er", "As", "As", "As", "Er", "Er", "Er"], "cartesian_positions_angstrom": [[-3.778, 3.624, -12.393], [-1.259, 0.721, -12.38], [-5.036, -0.007, -12.275], [-3.279, 1.532, -10.502], [-4.582, -2.296, -10.505], [-2.216, 5.106, -10.508], [-1.264, 0.718, -8.529], [-2.524, 2.915, -8.51], [-5.031, 2.891, -8.511], [-2.534, -1.467, -8.519], [-5.053, -1.444, -8.428], [-1.249, 5.082, -8.435], [-3.797, 0.701, -8.427], [-3.784, 3.629, -8.027], [-5.042, -2.917, -8.026], [-1.264, -0.734, -8.03], [-2.523, 1.442, -8.025], [-1.266, 3.632, -8.002], [-5.044, 1.444, -8.002], [-3.78, -0.742, -8.002], [-3.781, 3.635, -6.427], [-1.266, -0.725, -6.425], [-5.038, -2.915, -6.419], [-1.271, 3.628, -6.409], [-2.512, 1.447, -6.419], [-3.77, -0.741, -6.408], [-5.033, 1.453, -6.413], [-3.778, -2.192, -5.91], [-3.774, 2.181, -5.919], [-5.038, -0.006, -5.912], [-2.517, -0.006, -5.914], [-2.524, 4.361, -5.917], [-6.293, 2.176, -5.916], [-1.261, 2.178, -5.917], [-3.777, -2.188, -4.361], [-5.037, -0.008, -4.365], [-0.002, -0.001, -4.364], [-3.774, 2.184, -4.366], [-2.518, -0.003, -4.368], [-2.521, 4.366, -4.368], [-1.253, 2.178, -4.368], [-5.032, -1.46, -3.849], [-1.259, 5.084, -3.852], [-3.778, 0.726, -3.856], [-5.036, 2.904, -3.851], [-1.262, 0.725, -3.848], [-2.514, 2.909, -3.858], [-2.522, -1.457, -3.848], [-5.036, -1.454, -2.313], [-1.259, 5.088, -2.313], [-3.777, 0.727, -2.313], [-5.036, 2.907, -2.313], [-1.259, 0.727, -2.313], [-2.518, 2.907, -2.313], [-2.518, -1.454, -2.313], [-3.777, -0.727, -1.799], [-5.036, 1.454, -1.799], [-2.518, 1.454, -1.799], [-3.777, 3.634, -1.799], [-5.036, -2.907, -1.799], [-1.259, 3.634, -1.799], [-1.259, -0.727, -1.799], [-3.777, -0.727, -0.257], [-5.036, 1.454, -0.257], [-2.518, 1.454, -0.257], [-3.777, 3.634, -0.257], [-5.036, -2.907, -0.257], [-1.259, 3.634, -0.257], [-1.259, -0.727, -0.257], [-2.518, 0.0, 0.257], [-3.777, 2.18, 0.257], [-1.259, 2.18, 0.257], [-2.518, 4.361, 0.257], [-3.777, -2.18, 0.257], [-5.036, 0.0, 0.257], [-1.259, 6.541, 0.257], [-2.518, 0.0, 1.799], [-3.777, 2.18, 1.799], [-1.259, 2.18, 1.799], [-2.518, 4.361, 1.799], [-3.777, -2.18, 1.799], [-5.036, 0.0, 1.799], [-1.259, 6.541, 1.799], [-1.259, 0.727, 2.313], [-2.518, 2.907, 2.313], [-5.036, -1.454, 2.313], [-1.259, 5.088, 2.313], [-2.518, -1.454, 2.313], [-3.777, 0.727, 2.313], [-5.036, 2.907, 2.313], [-1.253, 0.719, 3.852], [-2.518, 2.905, 3.851], [-5.034, -1.458, 3.852], [-1.256, 5.085, 3.849], [-2.516, -1.458, 3.853], [-3.775, 0.725, 3.85], [-5.03, 2.904, 3.848], [-5.029, -2.914, 4.364], [-1.258, 3.633, 4.362], [-3.774, 3.63, 4.364], [-1.258, -0.736, 4.366], [-2.514, 1.448, 4.361], [-5.032, 1.452, 4.36], [-3.776, -0.728, 4.362], [-5.034, -2.909, 5.906], [-3.774, 3.634, 5.91], [-5.034, 1.454, 5.91], [-2.516, 1.455, 5.914], [-1.261, 3.637, 5.91], [-1.262, -0.732, 5.913], [-3.776, -0.729, 5.914], [-1.257, 2.186, 6.405], [-1.262, 6.534, 6.402], [-3.771, -2.183, 6.404], [-2.518, 4.359, 6.422], [-5.037, 0.005, 6.415], [-2.521, -0.003, 6.419], [-3.771, 2.181, 6.416], [-1.254, 2.182, 7.99], [-0.005, 0.002, 7.986], [-3.78, -2.182, 7.987], [-2.522, 4.361, 8.02], [-2.514, 0.002, 8.02], [-5.035, -0.0, 8.017], [-3.779, 2.181, 8.016], [-1.247, 0.744, 8.424], [-5.057, 2.908, 8.421], [-5.027, -1.471, 8.426], [-2.527, -1.466, 8.506], [-1.268, 5.097, 8.504], [-2.503, 2.907, 8.503], [-3.776, 0.726, 8.516], [-1.755, -0.083, 10.501], [-5.491, -0.618, 10.504], [-4.086, 2.878, 10.502], [-5.037, -2.911, 12.272], [-3.778, 0.722, 12.371], [-2.521, 4.356, 12.382], [-2.078, 2.166, 14.09], [-5.881, 1.47, 14.089], [-3.378, -1.474, 14.09], [-5.461, -0.726, 15.854], [-4.193, 2.898, 15.854], [-1.688, -0.012, 15.854], [-3.782, 0.718, 17.619], [-2.523, 4.352, 17.615], [-5.041, -2.916, 17.611], [-2.099, 2.176, 19.378], [-5.888, 1.446, 19.377], [-3.362, -1.47, 19.378], [-5.443, -0.722, 21.141], [-4.2, 2.873, 21.14], [-1.707, -0.003, 21.142]]}, "structure_relaxed_in_r2scan": {"lattice_angstrom": [[-1.259, 6.541, 0.0], [-5.035, -4.361, 0.0], [1.207, 0.695, 34.695]], "species": ["As", "As", "As", "Er", "Er", "Er", "C", "C", "C", "C", "C", "C", "C", "C", "C", "C", "C", "C", "C", "C", "C", "C", "C", "C", "C", "C", "C", "C", "C", "C", "C", "C", "C", "C", "C", "C", "C", "C", "C", "C", "C", "C", "C", "C", "C", "C", "C", "C", "C", "C", "C", "C", "C", "C", "C", "C", "C", "C", "C", "C", "C", "C", "C", "C", "C", "C", "C", "C", "C", "C", "C", "C", "C", "C", "C", "C", "C", "C", "C", "C", "C", "C", "C", "C", "C", "C", "C", "C", "C", "C", "C", "C", "C", "C", "C", "C", "C", "C", "C", "C", "C", "C", "C", "C", "C", "C", "C", "C", "C", "C", "C", "C", "C", "C", "C", "C", "C", "C", "C", "C", "C", "C", "C", "C", "C", "C", "C", "C", "C", "C", "C", "C", "Er", "Er", "Er", "As", "As", "As", "Er", "Er", "Er", "As", "As", "As", "Er", "Er", "Er", "As", "As", "As", "Er", "Er", "Er"], "cartesian_positions_angstrom": [[-3.745, 3.65, -12.226], [-1.23, 0.745, -12.267], [-5.013, 0.012, -12.007], [-3.185, 1.581, -10.451], [-4.559, -2.346, -10.45], [-2.246, 5.176, -10.45], [-1.256, 0.726, -8.522], [-2.51, 2.922, -8.493], [-5.019, 2.895, -8.499], [-2.528, -1.464, -8.494], [-5.042, -1.445, -8.387], [-1.241, 5.087, -8.379], [-3.779, 0.714, -8.395], [-3.772, 3.629, -8.018], [-5.033, -2.916, -8.006], [-1.26, -0.724, -8.008], [-2.51, 1.452, -8.005], [-1.257, 3.634, -8.017], [-5.029, 1.45, -8.022], [-3.776, -0.729, -8.03], [-3.778, 3.636, -6.425], [-1.257, -0.729, -6.414], [-5.036, -2.909, -6.416], [-1.262, 3.634, -6.4], [-2.515, 1.454, -6.416], [-3.772, -0.731, -6.402], [-5.03, 1.454, -6.401], [-3.775, -2.186, -5.918], [-3.773, 2.186, -5.919], [-5.033, -0.003, -5.923], [-2.514, -0.004, -5.921], [-2.521, 4.357, -5.917], [-6.289, 2.18, -5.918], [-1.262, 2.181, -5.916], [-3.78, -2.177, -4.365], [-5.034, 0.001, -4.365], [0.005, 0.001, -4.365], [-3.775, 2.177, -4.366], [-2.515, -0.002, -4.367], [-2.516, 4.362, -4.365], [-1.26, 2.177, -4.364], [-5.04, -1.453, -3.856], [-1.257, 5.089, -3.856], [-3.773, 0.723, -3.857], [-5.031, 2.91, -3.856], [-1.256, 0.724, -3.855], [-2.518, 2.908, -3.857], [-2.518, -1.456, -3.856], [-5.036, -1.454, -2.313], [-1.259, 5.088, -2.313], [-3.777, 0.727, -2.313], [-5.036, 2.907, -2.313], [-1.259, 0.727, -2.313], [-2.518, 2.907, -2.313], [-2.518, -1.454, -2.313], [-3.777, -0.727, -1.799], [-5.036, 1.454, -1.799], [-2.518, 1.454, -1.799], [-3.777, 3.634, -1.799], [-5.036, -2.907, -1.799], [-1.259, 3.634, -1.799], [-1.259, -0.727, -1.799], [-3.777, -0.727, -0.257], [-5.036, 1.454, -0.257], [-2.518, 1.454, -0.257], [-3.777, 3.634, -0.257], [-5.036, -2.907, -0.257], [-1.259, 3.634, -0.257], [-1.259, -0.727, -0.257], [-2.518, 0.0, 0.257], [-3.777, 2.18, 0.257], [-1.259, 2.18, 0.257], [-2.518, 4.361, 0.257], [-3.777, -2.18, 0.257], [-5.036, 0.0, 0.257], [-1.259, 6.541, 0.257], [-2.518, 0.0, 1.799], [-3.777, 2.18, 1.799], [-1.259, 2.18, 1.799], [-2.518, 4.361, 1.799], [-3.777, -2.18, 1.799], [-5.036, 0.0, 1.799], [-1.259, 6.541, 1.799], [-1.259, 0.727, 2.313], [-2.518, 2.907, 2.313], [-5.036, -1.454, 2.313], [-1.259, 5.088, 2.313], [-2.518, -1.454, 2.313], [-3.777, 0.727, 2.313], [-5.036, 2.907, 2.313], [-1.258, 0.726, 3.857], [-2.519, 2.908, 3.856], [-5.039, -1.452, 3.856], [-1.259, 5.09, 3.856], [-2.519, -1.452, 3.856], [-3.778, 0.727, 3.855], [-5.037, 2.91, 3.856], [-5.036, -2.906, 4.367], [-1.261, 3.636, 4.367], [-3.777, 3.634, 4.366], [-1.26, -0.727, 4.368], [-2.518, 1.453, 4.363], [-5.035, 1.456, 4.364], [-3.78, -0.726, 4.364], [-5.036, -2.906, 5.924], [-3.775, 3.639, 5.918], [-5.032, 1.465, 5.916], [-2.516, 1.446, 5.917], [-1.262, 3.637, 5.921], [-1.264, -0.729, 5.921], [-3.788, -0.722, 5.916], [-1.264, 2.181, 6.402], [-1.261, 6.538, 6.401], [-3.775, -2.175, 6.399], [-2.518, 4.361, 6.425], [-5.045, 0.015, 6.417], [-2.527, -0.01, 6.42], [-3.764, 2.183, 6.415], [-1.261, 2.184, 8.031], [-0.008, 0.005, 8.023], [-3.781, -2.18, 8.015], [-2.523, 4.365, 8.018], [-2.527, 0.002, 8.007], [-5.04, 0.01, 8.007], [-3.777, 2.18, 8.009], [-1.258, 0.742, 8.396], [-5.056, 2.909, 8.38], [-5.031, -1.462, 8.388], [-2.526, -1.469, 8.494], [-1.276, 5.101, 8.499], [-2.508, 2.917, 8.494], [-3.781, 0.729, 8.521], [-1.846, -0.128, 10.456], [-5.509, -0.565, 10.455], [-4.051, 2.819, 10.456], [-5.056, -2.92, 12.016], [-3.803, 0.708, 12.27], [-2.546, 4.343, 12.229], [-2.093, 2.155, 13.906], [-5.906, 1.466, 13.907], [-3.402, -1.492, 13.911], [-5.481, -0.732, 15.626], [-4.21, 2.885, 15.625], [-1.712, -0.02, 15.625], [-3.801, 0.71, 17.365], [-2.54, 4.345, 17.35], [-5.056, -2.923, 17.336], [-2.11, 2.168, 19.074], [-5.906, 1.444, 19.074], [-3.377, -1.48, 19.073], [-5.456, -0.72, 20.79], [-4.211, 2.861, 20.794], [-1.732, -0.008, 20.794]]}}, {"contact_face": "(111)", "contact_strains_percent": [-5.3, -5.3], "area_angstrom2": 38.4, "formula": "C140As12Er15", "electron_barrier_eV": 3.85, "hole_barrier_eV": 1.44, "interface_energy_J_per_m2": 3.29, "k_mesh": [6, 6, 1], "largest_force_eV_per_angstrom": 0.238, "relaxation_settled": true, "thickest_mixed_layer_angstrom": 0.0, "contact_atoms": 27, "contact_atoms_over_3.6_angstrom_from_the_semiconductors": 21, "structure_from_the_learned_potential": {"lattice_angstrom": [[-1.259, 6.541, 0.0], [-5.035, -4.361, 0.0], [1.795, 3.835, 37.282]], "species": ["As", "As", "As", "Er", "Er", "Er", "C", "C", "C", "C", "C", "C", "C", "C", "C", "C", "C", "C", "C", "C", "C", "C", "C", "C", "C", "C", "C", "C", "C", "C", "C", "C", "C", "C", "C", "C", "C", "C", "C", "C", "C", "C", "C", "C", "C", "C", "C", "C", "C", "C", "C", "C", "C", "C", "C", "C", "C", "C", "C", "C", "C", "C", "C", "C", "C", "C", "C", "C", "C", "C", "C", "C", "C", "C", "C", "C", "C", "C", "C", "C", "C", "C", "C", "C", "C", "C", "C", "C", "C", "C", "C", "C", "C", "C", "C", "C", "C", "C", "C", "C", "C", "C", "C", "C", "C", "C", "C", "C", "C", "C", "C", "C", "C", "C", "C", "C", "C", "C", "C", "C", "C", "C", "C", "C", "C", "C", "C", "C", "C", "C", "C", "C", "C", "C", "C", "C", "C", "C", "C", "C", "C", "C", "C", "C", "C", "C", "Er", "Er", "Er", "As", "As", "As", "Er", "Er", "Er", "As", "As", "As", "Er", "Er", "Er", "As", "As", "As", "Er", "Er", "Er"], "cartesian_positions_angstrom": [[-2.715, -0.093, -14.438], [-1.46, 3.578, -14.422], [-5.214, 2.817, -14.316], [-4.43, -1.451, -12.58], [-2.983, 2.048, -12.564], [-1.959, 5.697, -12.498], [-2.511, 0.012, -10.58], [-5.039, 0.016, -10.561], [-1.255, 2.18, -10.569], [-2.533, 4.349, -10.544], [-3.768, -2.191, -10.484], [-5.02, -4.342, -10.484], [-3.797, 2.194, -10.464], [-3.775, 0.738, -10.08], [-2.521, -1.449, -10.08], [-5.038, -1.451, -10.072], [-1.26, 5.086, -10.069], [-1.25, 0.732, -10.076], [-2.519, 2.911, -10.065], [-5.035, 2.914, -10.027], [-2.507, -1.447, -8.474], [-3.773, 0.718, -8.47], [-5.041, -1.44, -8.469], [-1.258, 5.095, -8.467], [-1.263, 0.736, -8.472], [-2.509, 2.905, -8.462], [-5.033, 2.912, -8.449], [-3.769, -0.728, -7.972], [-1.26, -0.716, -7.968], [-2.518, 1.451, -7.963], [-1.261, 3.643, -7.968], [-5.03, 1.454, -7.962], [-5.036, -2.902, -7.966], [-3.771, 3.64, -7.963], [-3.771, -0.726, -6.423], [-2.517, 1.458, -6.414], [-1.252, -0.722, -6.42], [-1.254, 3.641, -6.422], [-5.027, 1.455, -6.417], [-5.039, -2.899, -6.419], [-3.77, 3.642, -6.417], [0.008, 0.004, -5.91], [-3.776, -2.177, -5.905], [-2.514, 0.002, -5.908], [-1.26, 2.19, -5.901], [-3.772, 2.188, -5.903], [-5.029, 0.002, -5.904], [-2.51, 4.366, -5.904], [-5.033, -4.363, -4.368], [-3.773, -2.177, -4.365], [-1.256, 2.182, -4.36], [-2.521, 0.002, -4.367], [-3.776, 2.187, -4.364], [-2.518, 4.364, -4.368], [-5.033, 0.001, -4.364], [-5.032, -1.451, -3.85], [-1.258, 5.086, -3.851], [-3.777, 0.734, -3.853], [-5.036, 2.91, -3.852], [-1.258, 0.725, -3.854], [-2.516, 2.912, -3.852], [-2.514, -1.451, -3.851], [-5.036, -1.454, -2.313], [-1.259, 5.088, -2.313], [-3.777, 0.727, -2.313], [-5.036, 2.907, -2.313], [-1.259, 0.727, -2.313], [-2.518, 2.907, -2.313], [-2.518, -1.454, -2.313], [-3.777, -0.727, -1.799], [-5.036, 1.454, -1.799], [-2.518, 1.454, -1.799], [-3.777, 3.634, -1.799], [-5.036, -2.907, -1.799], [-1.259, 3.634, -1.799], [-1.259, -0.727, -1.799], [-3.777, -0.727, -0.257], [-5.036, 1.454, -0.257], [-2.518, 1.454, -0.257], [-3.777, 3.634, -0.257], [-5.036, -2.907, -0.257], [-1.259, 3.634, -0.257], [-1.259, -0.727, -0.257], [-2.518, 0.0, 0.257], [-3.777, 2.18, 0.257], [-1.259, 2.18, 0.257], [-2.518, 4.361, 0.257], [-3.777, -2.18, 0.257], [-5.036, 0.0, 0.257], [-1.259, 6.541, 0.257], [-2.518, 0.0, 1.799], [-3.777, 2.18, 1.799], [-1.259, 2.18, 1.799], [-2.518, 4.361, 1.799], [-3.777, -2.18, 1.799], [-5.036, 0.0, 1.799], [-1.259, 6.541, 1.799], [-1.259, 0.727, 2.313], [-2.518, 2.907, 2.313], [-5.036, -1.454, 2.313], [-1.259, 5.088, 2.313], [-2.518, -1.454, 2.313], [-3.777, 0.727, 2.313], [-5.036, 2.907, 2.313], [-1.259, 0.725, 3.854], [-2.523, 2.909, 3.85], [-5.04, -1.454, 3.851], [-1.259, 5.083, 3.852], [-2.518, -1.452, 3.854], [-3.777, 0.724, 3.853], [-5.035, 2.914, 3.852], [-1.256, -0.729, 4.366], [-3.776, 3.639, 4.372], [-3.782, -0.73, 4.364], [-5.039, -2.907, 4.365], [-2.518, 1.455, 4.364], [-1.264, 3.629, 4.364], [-5.034, 1.458, 4.362], [-1.251, -0.723, 5.91], [-3.781, -0.726, 5.908], [-3.786, 3.635, 5.92], [-1.26, 3.634, 5.908], [-2.518, 1.45, 5.91], [-5.037, -2.91, 5.912], [-5.034, 1.46, 5.913], [-2.514, -0.008, 6.398], [-5.047, 0.004, 6.408], [-6.288, 2.182, 6.417], [-3.772, 2.188, 6.415], [-3.788, -2.181, 6.415], [-2.515, 4.359, 6.414], [-1.259, 2.183, 6.407], [-2.519, -0.001, 7.972], [-0.008, 0.006, 8.012], [-5.04, 0.002, 8.007], [-3.78, -2.178, 8.011], [-3.785, 2.174, 8.016], [-1.268, 2.188, 8.008], [-2.519, 4.364, 8.014], [-3.763, 0.716, 8.397], [-2.535, -1.441, 8.441], [-1.277, 0.716, 8.439], [-5.029, -1.437, 8.473], [-1.26, 5.103, 8.51], [-2.526, 2.898, 8.504], [-5.044, 2.902, 8.515], [-0.41, 1.581, 10.412], [-2.952, 4.424, 10.535], [-4.406, 0.895, 10.546], [-2.185, 0.132, 12.273], [-0.901, 3.713, 12.359], [-4.685, 3.044, 12.374], [-3.831, -1.32, 14.096], [-1.349, 5.932, 14.075], [-2.588, 2.281, 14.092], [-3.006, 4.476, 15.854], [-4.278, 0.849, 15.852], [-0.488, 1.571, 15.848], [-0.911, 3.749, 17.614], [-2.171, 0.118, 17.614], [-4.69, 3.027, 17.614], [-3.855, -1.335, 19.378], [-1.324, 5.93, 19.376], [-2.596, 2.305, 19.374], [-3.014, 4.5, 21.138], [-4.247, 0.842, 21.15], [-0.512, 1.554, 21.134]]}, "structure_relaxed_in_r2scan": {"lattice_angstrom": [[-1.259, 6.541, 0.0], [-5.035, -4.361, 0.0], [1.758, 3.872, 36.781]], "species": ["As", "As", "As", "Er", "Er", "Er", "C", "C", "C", "C", "C", "C", "C", "C", "C", "C", "C", "C", "C", "C", "C", "C", "C", "C", "C", "C", "C", "C", "C", "C", "C", "C", "C", "C", "C", "C", "C", "C", "C", "C", "C", "C", "C", "C", "C", "C", "C", "C", "C", "C", "C", "C", "C", "C", "C", "C", "C", "C", "C", "C", "C", "C", "C", "C", "C", "C", "C", "C", "C", "C", "C", "C", "C", "C", "C", "C", "C", "C", "C", "C", "C", "C", "C", "C", "C", "C", "C", "C", "C", "C", "C", "C", "C", "C", "C", "C", "C", "C", "C", "C", "C", "C", "C", "C", "C", "C", "C", "C", "C", "C", "C", "C", "C", "C", "C", "C", "C", "C", "C", "C", "C", "C", "C", "C", "C", "C", "C", "C", "C", "C", "C", "C", "C", "C", "C", "C", "C", "C", "C", "C", "C", "C", "C", "C", "C", "C", "Er", "Er", "Er", "As", "As", "As", "Er", "Er", "Er", "As", "As", "As", "Er", "Er", "Er", "As", "As", "As", "Er", "Er", "Er"], "cartesian_positions_angstrom": [[-2.677, -0.118, -14.297], [-1.438, 3.538, -14.293], [-5.162, 2.8, -14.075], [-4.428, -1.405, -12.523], [-2.873, 1.99, -12.491], [-1.932, 5.631, -12.485], [-2.511, 0.008, -10.564], [-5.044, 0.019, -10.557], [-1.248, 2.181, -10.553], [-2.531, 4.349, -10.529], [-3.761, -2.186, -10.466], [-5.03, -4.345, -10.455], [-3.792, 2.186, -10.41], [-3.78, 0.728, -10.078], [-2.518, -1.451, -10.064], [-5.036, -1.449, -10.066], [-1.26, 5.086, -10.068], [-1.254, 0.734, -10.066], [-2.516, 2.913, -10.066], [-5.039, 2.913, -10.089], [-2.511, -1.442, -8.473], [-3.776, 0.73, -8.467], [-5.032, -1.439, -8.474], [-1.264, 5.091, -8.473], [-1.262, 0.731, -8.468], [-2.513, 2.905, -8.462], [-5.038, 2.916, -8.446], [-3.77, -0.72, -7.976], [-1.258, -0.722, -7.969], [-2.517, 1.452, -7.97], [-1.259, 3.638, -7.982], [-5.04, 1.458, -7.981], [-5.04, -2.896, -7.978], [-3.772, 3.642, -7.98], [-3.773, -0.72, -6.423], [-2.518, 1.454, -6.416], [-1.256, -0.72, -6.418], [-1.252, 3.639, -6.425], [-5.032, 1.459, -6.423], [-5.037, -2.898, -6.422], [-3.775, 3.638, -6.424], [0.003, 0.007, -5.918], [-3.775, -2.175, -5.92], [-2.515, 0.002, -5.904], [-1.261, 2.186, -5.913], [-3.774, 2.185, -5.914], [-5.03, 0.006, -5.913], [-2.514, 4.364, -5.919], [-5.035, -4.361, -4.372], [-3.776, -2.182, -4.374], [-1.256, 2.183, -4.368], [-2.516, -0.001, -4.36], [-3.777, 2.183, -4.369], [-2.516, 4.359, -4.374], [-5.035, 0.002, -4.367], [-5.031, -1.453, -3.855], [-1.26, 5.087, -3.854], [-3.776, 0.729, -3.855], [-5.036, 2.907, -3.855], [-1.256, 0.728, -3.854], [-2.517, 2.907, -3.854], [-2.516, -1.459, -3.856], [-5.036, -1.454, -2.313], [-1.259, 5.088, -2.313], [-3.777, 0.727, -2.313], [-5.036, 2.907, -2.313], [-1.259, 0.727, -2.313], [-2.518, 2.907, -2.313], [-2.518, -1.454, -2.313], [-3.777, -0.727, -1.799], [-5.036, 1.454, -1.799], [-2.518, 1.454, -1.799], [-3.777, 3.634, -1.799], [-5.036, -2.907, -1.799], [-1.259, 3.634, -1.799], [-1.259, -0.727, -1.799], [-3.777, -0.727, -0.257], [-5.036, 1.454, -0.257], [-2.518, 1.454, -0.257], [-3.777, 3.634, -0.257], [-5.036, -2.907, -0.257], [-1.259, 3.634, -0.257], [-1.259, -0.727, -0.257], [-2.518, 0.0, 0.257], [-3.777, 2.18, 0.257], [-1.259, 2.18, 0.257], [-2.518, 4.361, 0.257], [-3.777, -2.18, 0.257], [-5.036, 0.0, 0.257], [-1.259, 6.541, 0.257], [-2.518, 0.0, 1.799], [-3.777, 2.18, 1.799], [-1.259, 2.18, 1.799], [-2.518, 4.361, 1.799], [-3.777, -2.18, 1.799], [-5.036, 0.0, 1.799], [-1.259, 6.541, 1.799], [-1.259, 0.727, 2.313], [-2.518, 2.907, 2.313], [-5.036, -1.454, 2.313], [-1.259, 5.088, 2.313], [-2.518, -1.454, 2.313], [-3.777, 0.727, 2.313], [-5.036, 2.907, 2.313], [-1.261, 0.725, 3.856], [-2.518, 2.903, 3.856], [-5.041, -1.455, 3.855], [-1.256, 5.091, 3.856], [-2.518, -1.456, 3.857], [-3.78, 0.726, 3.858], [-5.036, 2.914, 3.855], [-1.259, -0.729, 4.366], [-3.773, 3.632, 4.366], [-3.78, -0.73, 4.36], [-5.041, -2.909, 4.364], [-2.519, 1.45, 4.366], [-1.262, 3.636, 4.366], [-5.034, 1.46, 4.367], [-1.254, -0.729, 5.922], [-3.778, -0.732, 5.916], [-3.777, 3.637, 5.921], [-1.257, 3.639, 5.924], [-2.516, 1.453, 5.925], [-5.036, -2.908, 5.916], [-5.032, 1.457, 5.923], [-2.517, -0.004, 6.394], [-5.035, 0.003, 6.405], [-6.29, 2.18, 6.414], [-3.776, 2.187, 6.412], [-3.781, -2.188, 6.418], [-2.516, 4.356, 6.43], [-1.256, 2.185, 6.414], [-2.513, -0.001, 8.028], [-0.002, -0.004, 8.012], [-5.036, 0.0, 8.017], [-3.771, -2.18, 8.009], [-3.771, 2.187, 8.028], [-1.256, 2.184, 8.017], [-2.512, 4.359, 8.018], [-3.76, 0.726, 8.335], [-2.533, -1.444, 8.445], [-1.262, 0.715, 8.41], [-5.02, -1.439, 8.455], [-1.258, 5.096, 8.513], [-2.507, 2.892, 8.512], [-5.044, 2.9, 8.5], [-0.43, 1.629, 10.413], [-2.939, 4.396, 10.485], [-4.51, 0.966, 10.461], [-2.227, 0.156, 12.064], [-0.894, 3.75, 12.244], [-4.696, 3.07, 12.247], [-3.834, -1.3, 13.938], [-1.365, 5.959, 13.908], [-2.598, 2.301, 13.921], [-3.01, 4.494, 15.649], [-4.285, 0.869, 15.65], [-0.496, 1.59, 15.643], [-0.917, 3.769, 17.375], [-2.178, 0.137, 17.378], [-4.697, 3.042, 17.376], [-3.861, -1.323, 19.107], [-1.33, 5.944, 19.102], [-2.604, 2.322, 19.102], [-3.018, 4.519, 20.828], [-4.246, 0.851, 20.834], [-0.523, 1.571, 20.815]]}}], "notes_on_the_results": {"notes": ["the search could add or remove atoms at the chemical potentials given, as if from a reservoir, and the interface energy includes what that gained; had the two crystals been their only source, with pure elements left over, the same cells would give 4.41 J/m², or less if those elements reacted in turn"]}, "run_times": ["structure search with the learned potential PET-MAD, 2 runs (153 to 167 atoms): 1,012 to 1,166 s each on 16 vCPUs (AMD EPYC).", "r²SCAN relaxation in our DFT code, 2 runs (153 to 167 atoms): 134 to 181 s each on 16 vCPUs (AMD EPYC).", "r²SCAN single point in our DFT code (153 atoms): 380 s on 16 vCPUs (AMD EPYC).", "r²SCAN single point in our DFT code (167 atoms): 158 s on 16 vCPUs (AMD EPYC)."]}